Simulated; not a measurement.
{"formula": "HfSn2", "space_group": "Cmcm", "property": "orbital make-up of the electronic states", "method": {"name": "r²SCAN, with Löwdin's projections of the states", "program": "our DFT code", "known_error": "In our tests on 61 crystals, our DFT code and VASP agreed within 0.05 eV on a centre and 1 point on a share nine times in ten, but another choice of orbitals often changes a share by 10 to 60% of itself, and typically moves a centre by 0.1 eV, or by 0.3 for an early metal's d and 0.7 for a metal's p."}, "notes": ["Our DFT code projects the states on free atoms' orbitals, made orthogonal by Löwdin's method, and our own script averages over energy, so counts and shares are approximate.", "A shell's centre is the mean energy of the middle 80% of its filled states, over all its element's atoms, and its marks are the means around their 10% and 90% points. Its count includes its share of the bonds, so a formally empty shell has one too.", "Energies are from the Fermi level, and states are counted down to −17 eV. A shell may have gaps between its marks, so its centre is a mean and needn't be a level. Weight in a distant band can pull a mark far out, and the centre too.", "Densities of states are of both spins, and are converged to about 5%, except beside narrow peaks and in dips. Those at the Fermi level are averaged over about 0.1 eV, so beside a steep edge they take in its tail.", "The rest of the states lies in shells that aren't named, such as most elements' outer s, or in no orbital, as between the atoms. Most metals' empty p shells aren't projected on, so their neighbours' counts and shares take in part of that weight.", "These states are calculated without spin–orbit coupling, which would split Hf 5d and Sn 5p."], "values": {"filled_shells": {"Hf 5d": {"electrons_per_atom": 3.3, "centre_eV": -2.66, "lower_mark_eV": -7.1, "upper_mark_eV": -0.7}, "Sn 5s": {"electrons_per_atom": 1.3, "centre_eV": -8.06, "lower_mark_eV": -10.9, "upper_mark_eV": -3.4}, "Sn 5p": {"electrons_per_atom": 2.7, "centre_eV": -3.9, "lower_mark_eV": -8.6, "upper_mark_eV": -1.4}}, "states_at_the_fermi_level_per_eV_per_atom": 0.3, "mean_states_per_eV_per_atom_in_ranges_from_the_fermi_level": {"−1.5 to 0 eV": 0.33, "−0.3 to 0 eV": 0.23, "0 to 0.3 eV": 0.45, "0 to 1.5 eV": 0.62}, "shares_at_the_fermi_level_percent": {"Hf 5d": 53, "Sn 5p": 31, "Sn 5s": 10, "the rest": 6}, "states_at_the_fermi_level_per_eV_per_atom_of_its_element": {"Hf 5d": 0.48, "Sn 5s": 0.046, "Sn 5p": 0.14}}, "structure": {"cell": {"a": 4.135, "b": 15.732, "c": 4.192}, "sites": [["Hf", "4c", 0, 0.1037, 0.25], ["Sn", "4c", 0, 0.4336, 0.25], ["Sn", "4c", 0, 0.7499, 0.25]], "relaxed_in": "r²SCAN", "starting_structure": "a calculated one from the Alexandria database"}, "ground_state": {"method": "r²SCAN", "program": "our DFT code", "energy_above_hull_meV_per_atom": 57, "magnetic_order": "none"}, "notes_on_the_results": {"notes": ["Within 1.5 eV of the Fermi level the density of states, per eV and atom and averaged over about 0.1 eV, is highest (0.88) at the upper end of that range. Within 1.5 eV of the Fermi level it is lowest (0.22) at −0.40 eV.", "The remaining notes are on the crystal's structure and ground state.", "The crystal lies 57 meV per atom above another structure of this formula, one from the Materials Project in space group P6_222."]}, "run_times": {"this_property": ["Our DFT code, r²SCAN single point with density of states (6 atoms, 9×9×9 k-mesh, 4,624-point k-mesh for the density of states): 76 s on 16 vCPUs (Intel Xeon)."]}}